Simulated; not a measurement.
{"formula": "Ba2MnNpS5", "space_group": "Cmc2_1", "property": "magnetic ordering temperature, exchange couplings and magnons", "method": {"name": "r²SCAN+rVV10 fit to collinear orders' energies, with a classical Monte Carlo", "program": "The DFT code and UppASD 6.0.2", "known_error": "On insulators in our tests, it came within a quarter of the measured ordering temperature for 8 of 17, and was mostly too high."}, "notes": ["The couplings are from the energies of collinear orders, with the relaxed crystal held. 16 runs were made, in cells of up to 36 atoms. The k-meshes have 12 to 24 points. The order's distortion, which is averaged out of the structure, is left out of these runs too. It lowers the calculated order, so the model can understate that order's stability and its ordering temperature.", "The Curie–Weiss temperature is much rougher than an ordering temperature, and can have the wrong sign where couplings compete.", "For Cr, Mn, Fe and Ni, r²SCAN's couplings are about 1.2 to 2.2 times too strong (judging by Alaei et al., arXiv:2504.15764). Classical spins order too low, which partly hides that in the temperature.", "The remaining notes are on the crystal's structure and ground state.", "A partly filled 5f shell has several states in r²SCAN, and a calculation can end in one that is up to 0.1 eV per atom above the lowest, with another gap and another ranking of the magnetic orders.", "The ground state's moments on neptunium are the spins alone, without the orbital moments that spin–orbit coupling brings. The real moments on neptunium, and their order, may be quite different, or they may vanish.", "r²SCAN puts the filled 5f levels of neptunium too high and the empty ones too low, so the real gap may be much wider than r²SCAN's.", "r²SCAN+rVV10 can choose the wrong magnetic order, or give one to a crystal that really has none."], "caution": "Some of these results are doubtful; see the notes after them.", "structure": {"cell": {"a": 4.161, "b": 17.703, "c": 12.775}, "sites": [["Ba", "4a", 0, 0.1093, 0], ["Ba", "4a", 0, 0.1263, 0.3678], ["Mn", "4a", 0, 0.4471, 0.2468], ["Np", "4a", 0, 0.2037, 0.6674], ["S", "4a", 0, 0.0515, 0.6517], ["S", "4a", 0, 0.2901, 0.0288], ["S", "4a", 0, 0.3122, 0.309], ["S", "4a", 0, 0.3512, 0.6812], ["S", "4a", 0, 0.4969, 0.9107]], "relaxed_in": "r²SCAN+rVV10", "starting_structure": "a calculated one from the Alexandria database"}, "values": {"neel_temperature_K": null}, "ground_state": {"method": "r²SCAN+rVV10", "program": "dft", "energy_above_hull_meV_per_atom": 7, "magnetic_order": "antiferromagnetic"}, "notes_on_the_results": {"notes": ["The fit is too poor for any of the figures below to be given as a value. Such a misfit comes from couplings of more than two spins, from orbitals that are filled differently in different orders, or from longer couplings than could be fitted.", "They are fitted to E = −Σ J e·e over pairs of unit vectors, so a positive J favours parallel spins. There are 7 couplings, out to 6.9 Å, which take in those of longer bonds. Of the couplings, 5 are too small to tell from none, and taken as none. The fit has no separate term for one bond within that reach, at 6.86 Å, so its coupling is either missing or taken in by others. The fit misses the energies by 7.5 meV per spin, where those energies span 110 meV per spin. The spins are Mn 5.0 and Np 3.0 μB, by the orders' net moments. Spin–orbit coupling is left out, and the functional describes the f moments of Np badly, so what follows may be far from the truth.", "The chief couplings in meV, each with the first atom's number of such neighbours and how their spins lie: Mn–Np +50.0 (2 at 3.53 Å, half opposed); Mn–Mn −35.8 (2 at 4.16 Å, opposed).", "All of one atom's couplings add up to: Mn +71.7, Np 0.00 meV. In such a sum each counts as positive where it favours this order. In the model, parallel spins lie 14 meV per spin below this order, with the structure held.", "Cooled in UppASD, the model ends in a spiral or canted state, 17 meV per spin below this order. That gain is 49.4% of the cooled state's energy. In that state the Mn–Np pairs at 3.53 Å that are opposed in this order have a mean cosine of +0.70, and the Mn–Mn pairs at 4.16 Å that are opposed in this order have a mean cosine of −0.02.", "In a classical Monte Carlo (UppASD) it is disordered even at a twenty-fifth of the 277 K of mean field, so no ordering temperature or magnons are given. Its couplings of over a twentieth of the strongest join the spins only into chains. The Curie–Weiss temperature is +138 K for these classical spins.", "With the same couplings, quantum spins that all had one S would have mean-field and Curie–Weiss temperatures (S + 1)/S times as large as these classical ones. But the model's moments differ in size, and if the real spins do too, no such factor holds.", "The remaining notes are on the crystal's structure and ground state.", "In its magnetic order, a distortion shifts atoms by up to 0.01 Å, which is averaged out in the structure that is given."]}, "run_times": {"this_property": ["r²SCAN+rVV10 single point, 14 runs (spin-polarised): from 2.0 min (18 atoms, 24 k-points) to 11 min (36 atoms, 12 k-points) on 16 vCPUs, summing to 80 min.", "r²SCAN+rVV10 single point, 2 runs (18 atoms, 24 k-points, spin-polarised): 4.6 to 5.3 min each on 4 vCPUs (Intel Xeon).", "UppASD, classical Heisenberg Monte Carlo temperature scan with the model's ground state (8 spins and 12 couplings per cell, supercells of some thousands of spins): 15 s on 16 vCPUs (Intel Xeon).", "Together these used 22 vCPU-hours."]}}